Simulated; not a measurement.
{"step": "Ru(PF2)* → Ru* + PF2*", "face": "Ru(0001)", "about": "Part of a network of reactions for the thermal atomic layer deposition of Ru on itself. The slab was cut from the crystal at rev-vdW-DF2's lattice (a = 2.711, c = 4.276 Å), and is 6.4 Å thick, with its lowest 50% of atoms held. In rev-vdW-DF2's tests of this slab with Cl, CO and an adatom, a finer k-mesh than the energies' moved an energy of adsorption by up to 0.01 eV (0.5%), a wider cell (where the site was the same) by 0.01 eV (0.6%), and more held layers by 0.07 eV (3.3%), where the percentages are of those energies' mean size.", "method": "Plane-wave PAW DFT in our DFT code. rev-vdW-DF2 made the structures and vibrations, from starts that learned potentials proposed, and r²SCAN+rVV10, optB88-vdW and RPBE are single points on those structures. optB88-vdW is close kin to rev-vdW-DF2, so their agreement shows little, and RPBE has no dispersion, so it binds large fragments too weakly. A star marks what is adsorbed. Each fragment is alone in its cell on a clean face, where a film that grows is crowded and rough. Energies are electronic, with no zero-point energy unless they say so. The slab is Ru64, with its lowest 32 atoms held, in a cell of 1.02 nm² by 22.5 Å, with a dipole correction. Its k-mesh is 2×2 shifted for structures and 3×3 shifted for energies, which are extrapolated from a Gaussian smearing of 0.2 eV. Each energy had a search for lower electronic states. rev-vdW-DF2's also tested for a magnet, and the other methods have spin only where it found one. Wavenumbers are with the slab held still, so by the reduced mass the stretch of a bond to one of its atoms is too low, by up to about half where that atom is much the lighter. Reactants and products are each at their lowest found, and apart, from runs that aren't among those timed here. Atoms count as bonded within 1.22 times the sum of their covalent radii plus 0.1 Å, and hollows of different stacking aren't told apart.", "search": "The learned potential PET-MAD began 18 scans and 40 guesses with the bonds half made, and refined the lowest, which it also tried at 24 other places. Another learned potential climbed from 32 copies of the lowest tops. DFT tried 4 of the lowest paths, and a lower one may exist. Moves between sites and conformers are taken to be faster than the step. One calculator jumped between all these structures, which is the likely cause of any warning on its trajectory's energy.", "known_errors": ["Against 15 barriers of small molecules on Ru, Rh, Ir and NiAl, derived from measurements (three are those of functionals that match molecular beams, one of them RPBE), the mean absolute error was 0.41 eV (46% of the mean size) in rev-vdW-DF2, 0.50 (55%) in r²SCAN+rVV10, 0.35 (39%) in optB88-vdW and 0.16 (18%) in RPBE. On average rev-vdW-DF2 put the 7 from the gas 0.56 eV (77%) too low, the 5 splittings on the surface 0.29 eV (31%) too low and the 3 recombinations 0.28 eV (22%) too high. In rev-vdW-DF2, 29 differences between them of over 0.2 eV (0.87 on average) were 58% off, and 86% had the right sign. So rev-vdW-DF2 missed our pass mark (0.2 eV and 25%, with differences under 50% off and 85% right in sign). RPBE met it. Trends between faces are barely tested. No measured case had a halogen, a precursor or a large ligand, or was on Mo or a silicide.", "In all 26 whole reactions that were checked against tabulated enthalpies (of metal halides, carbonyls and RuO₄), all four methods put the way from the gaseous precursor to the film too far uphill, by a mean 1.6 to 1.9 eV a molecule (47% to 57% of the mean size). Their spread doesn't show this error, and how it's shared among the steps is unknown.", "A random 162 steps were searched again on PET-MAD alone, about three times as hard and from another seed. In rev-vdW-DF2 its top was over 0.1 eV lower (about 14% of a typical barrier) in 24, and that much higher in 11. Only 10 of the lower ones were converged saddles that lead to the products, and those were at most 0.5 eV lower.", "As a test of the program alone, VASP made r²SCAN+rVV10 single points on the same structures for 1099 steps of smaller fragments without spin. Its barriers differed from our DFT code's by a mean 0.004 eV (0.6% of their mean size), and by at most 0.03."], "outcome": "The top is a saddle that was converged on DFT's forces, with a negative curvature along its mode. DFT relaxations from its two sides gave the structures before and after it. Those could stop at 0.05 eV/Å, so either may be a shelf and no true minimum. The Ru–P distance is already 3.20 Å in the minimum before this saddle, which is past what counts as a bond. DFT also followed that first stretch, and its top lies 0.10 eV lower in rev-vdW-DF2.", "top_above_the_reactants_eV": {"rev-vdW-DF2": 0.43, "r²SCAN+rVV10": 0.45, "optB88-vdW": 0.41, "RPBE": 0.46, "range": "0.05 eV, 11% of their mean size (0.04 eV without RPBE)"}, "reaction_energy_eV": {"rev-vdW-DF2": -0.13, "r²SCAN+rVV10": -0.17, "optB88-vdW": -0.13, "RPBE": -0.09, "range": "0.08 eV, 62% of their mean size (0.04 eV without RPBE)", "signs": "agree"}, "rates": {"about": "By transition-state theory, at kT/h over the highest in free energy of the top and the two sides, with no tunnelling, diffusion or count of equivalent paths. Where two fragments meet, a constant is per site, and is to be multiplied by both coverages. The adsorbate's atoms vibrate harmonically on a rigid slab, with imaginary modes and those under 50 cm⁻¹ raised to that, which understates the entropy of what is loosely bound.", "°C": [200, 300, 400], "forward": {"rev-vdW-DF2_zero_point_change_to_the_top_eV": 0.0, "rev-vdW-DF2_prefactor_over_the_top_at_300_°C_per_s": "2.0e+12", "log10_rate_constant_per_s": {"rev-vdW-DF2": [7.7, 8.5, 9.1], "r²SCAN+rVV10": [7.5, 8.3, 8.9], "optB88-vdW": [7.9, 8.7, 9.2], "RPBE": [7.4, 8.3, 8.9], "range": [0.5, 0.4, 0.3], "range_without_RPBE": [0.4, 0.4, 0.3]}}, "backward": {"rev-vdW-DF2_zero_point_change_to_the_top_eV": -0.01, "rev-vdW-DF2_prefactor_over_the_top_at_300_°C_per_s": "2.9e+12", "log10_rate_constant_per_s": {"rev-vdW-DF2": [6.5, 7.5, 8.3], "r²SCAN+rVV10": [5.9, 7.1, 7.9], "optB88-vdW": [6.7, 7.7, 8.4], "RPBE": [6.7, 7.7, 8.4], "range": [0.8, 0.6, 0.5], "range_without_RPBE": [0.8, 0.6, 0.5]}}}, "in_rev-vdW-DF2": {"apart": {"Ru(PF2)*": "Ru to 3 Ru; P to 3 Ru", "Ru*": "Ru to 3 Ru", "PF2*": "P to 3 Ru"}, "along_the_path": {"before": {"eV_against_the_top_on_the_structures_mesh": -0.31, "parting_Ru1–P3_Å": 3.2, "bonded": "Ru to 3 Ru; P to 2 Ru"}, "top": {"eV_against_the_top_on_the_structures_mesh": 0.0, "parting_Ru1–P3_Å": 3.99, "bonded": "Ru to 3 Ru; P to 2 Ru"}, "after": {"eV_against_the_top_on_the_structures_mesh": -0.03, "parting_Ru1–P3_Å": 4.29, "bonded": "Ru to 3 Ru; P to 2 Ru"}}, "at_the_top": {"bonds_to_the_slab_Å": {"Ru1–Ru(s)": [2.32, 2.34, 2.59], "P3–Ru(s)": [2.25, 2.26]}, "own_bonds_Å": {"F2–P3": 1.61, "P3–F4": 1.61}, "bader_charge_e": -0.19, "bader_charges_e": {"Ru1": -0.01, "F2": -0.8, "P3": 1.42, "F4": -0.8}, "work_function_eV": {"clean": 5.3, "with_it": 5.19}, "d_band_centre_of_the_bonded_atoms_when_clean_eV": -1.46, "largest_move_of_a_slab_atom_Å": 0.2, "wavenumbers_cm-1": "12 48 114 118 119 163 203 229 309 407 732 774", "structure_Å": "Ru1 0.00 0.00 1.77; F2 2.00 -3.16 2.93; P3 3.05 -2.57 1.86; F4 4.04 -2.00 2.99; Ru(s) -0.44 -1.51 0.06; Ru(s) -1.72 1.00 0.11; Ru(s) 1.10 1.16 0.06; Ru(s) 3.75 -3.73 0.06; Ru(s) 2.35 -1.32 0.12"}}, "doubts": ["Some of these results are doubtful; see the notes after them."], "notes_on_the_results": {"doubts": ["On a rigid slab the saddle has no imaginary mode, so its lowest one is left out of the rates."]}, "run_times": ["a search for a fragment's poses with the learned potential PET-MAD (68 atoms): 501 s on 16 vCPUs (AMD EPYC).", "a search for a step's saddles with the learned potential PET-MAD (68 atoms): 634 s on 16 vCPUs (AMD EPYC).", "rev-vdW-DF2 search for a saddle and its ends in our DFT code, with the learned potential PET-MAD choosing the steps, 3 runs (68 atoms): 365 to 1,765 s each on 16 vCPUs (AMD EPYC).", "rev-vdW-DF2 relaxation of a slab in our DFT code (64 atoms): 29 s on 16 vCPUs (AMD EPYC).", "rev-vdW-DF2 single point on a slab in our DFT code, with a search for lower electronic states, 3 runs (64 to 68 atoms): 16 to 341 s each on 16 vCPUs (AMD EPYC).", "r²SCAN+rVV10 single point on a slab in our DFT code, with a search for lower electronic states, 2 runs (64 to 68 atoms): 130 to 204 s each on 16 vCPUs (AMD EPYC).", "optB88-vdW single point on a slab in our DFT code, with a search for lower electronic states, 2 runs (64 to 68 atoms): 32 to 59 s each on 16 vCPUs (AMD EPYC).", "RPBE single point on a slab in our DFT code, with a search for lower electronic states, 2 runs (64 to 68 atoms): 24 to 45 s each on 16 vCPUs (AMD EPYC).", "searches for saddles and their ends with a learned potential, and not DFT (68 atoms): 31 s on one shared H100.", "rev-vdW-DF2 force constants of an adsorbate by finite differences in our DFT code (68 atoms): 661 s on 16 vCPUs (AMD EPYC)."]}